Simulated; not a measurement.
{"formula": "YB6", "space_group": "Pm-3m", "property": "cell", "units": {"volume": "Å³ per atom", "a": "Å"}, "notes": ["A calculated cell leaves out zero-point and thermal expansion, unless its method names them.", "The starting structure is a calculated one from the Materials Project, with 7 atoms in the primitive cell.", "A method without structure_from relaxed the crystal itself. Its time sums all of its runs on this crystal, with any search of magnetic orders. A method with structure_from starts from that ground state, whose runs its time leaves out, and so does one with relaxed_again_from, which then relaxes the crystal by its own method. Runs on elements and free atoms, which many crystals share, are mostly left out too. Machines differ, so like runs' times can differ severalfold. K-points are counted before symmetry."], "calculated": {"the local density approximation": [{"method": "LDA", "program": "our DFT code", "values": {"volume": 9.43, "a": 4.041}, "vCPU_hours": 0.014, "longest_run": "Our DFT code, LDA relaxation (7 atoms, 9×9×9 k-mesh, 5 steps): 4 s on 4 vCPUs (AMD EPYC)"}], "GGAs": [{"method": "BLYP", "program": "our DFT code", "values": {"volume": 10.0, "a": 4.122}, "vCPU_hours": 0.013, "longest_run": "Our DFT code, BLYP relaxation (7 atoms, 9×9×9 k-mesh, 6 steps): 4 s on 4 vCPUs (AMD EPYC)"}, {"method": "PBE", "program": "our DFT code", "values": {"volume": 9.83, "a": 4.098}, "vCPU_hours": 0.013, "longest_run": "Our DFT code, PBE relaxation (7 atoms, 9×9×9 k-mesh, 5 steps): 4 s on 4 vCPUs (AMD EPYC)"}, {"method": "PBEsol", "program": "our DFT code", "values": {"volume": 9.67, "a": 4.075}, "vCPU_hours": 0.014, "longest_run": "Our DFT code, PBEsol relaxation (7 atoms, 9×9×9 k-mesh, 4 steps): 3 s on 4 vCPUs (AMD EPYC)"}, {"method": "revPBE", "program": "our DFT code", "values": {"volume": 9.98, "a": 4.119}, "vCPU_hours": 0.014, "longest_run": "Our DFT code, revPBE relaxation (7 atoms, 9×9×9 k-mesh, 6 steps): 4 s on 4 vCPUs (AMD EPYC)"}, {"method": "RPBE", "program": "our DFT code", "values": {"volume": 10.03, "a": 4.125}, "vCPU_hours": 0.016, "longest_run": "Our DFT code, RPBE relaxation (7 atoms, 9×9×9 k-mesh, 6 steps): 5 s on 4 vCPUs (AMD EPYC)"}], "GGAs with dispersion forces": [{"method": "BEEF-vdW", "program": "VASP 6.6.1", "values": {"volume": 9.83, "a": 4.097}}, {"method": "optB86b-vdW", "program": "VASP 6.6.1", "values": {"volume": 9.8, "a": 4.094}}, {"method": "PBE+D3", "program": "our DFT code", "values": {"volume": 9.61, "a": 4.067}, "vCPU_hours": 0.014, "longest_run": "Our DFT code, PBE+D3 relaxation (7 atoms, 9×9×9 k-mesh, 4 steps): 3 s on 4 vCPUs (AMD EPYC)"}, {"method": "rev-vdW-DF2", "program": "VASP 6.6.1", "values": {"volume": 9.75, "a": 4.087}}, {"method": "revPBE+D3", "program": "our DFT code", "values": {"volume": 9.56, "a": 4.059}, "vCPU_hours": 0.014, "longest_run": "Our DFT code, revPBE+D3 relaxation (7 atoms, 9×9×9 k-mesh, 4 steps): 3 s on 4 vCPUs (AMD EPYC)"}, {"method": "rVV10", "program": "VASP 6.6.1", "values": {"volume": 9.85, "a": 4.101}}, {"method": "vdW-DF-cx", "program": "VASP 6.6.1", "values": {"volume": 9.79, "a": 4.092}}, {"method": "vdW-DF2", "program": "VASP 6.6.1", "values": {"volume": 10.02, "a": 4.123}}, {"method": "vdW-DF3-opt2", "program": "VASP 6.6.1", "values": {"volume": 9.69, "a": 4.078}}], "meta-GGAs": [{"method": "LAK", "program": "VASP 6.6.1", "values": {"volume": 9.85, "a": 4.101}}, {"method": "MS2", "program": "VASP 6.6.1", "values": {"volume": 9.71, "a": 4.082}}, {"method": "revTPSS", "program": "VASP 6.6.1", "values": {"volume": 9.71, "a": 4.081}}, {"method": "r²SCAN", "program": "our DFT code", "values": {"volume": 9.77, "a": 4.089}, "vCPU_hours": 0.039, "longest_run": "Our DFT code, r²SCAN relaxation (7 atoms, 9×9×9 k-mesh, 5 steps): 11 s on 4 vCPUs (AMD EPYC)"}, {"method": "r²SCAN", "program": "VASP 6.6.1", "values": {"volume": 9.77, "a": 4.089}}, {"method": "r²SCAN+D3", "program": "our DFT code", "values": {"volume": 9.67, "a": 4.075}, "vCPU_hours": 0.019, "longest_run": "Our DFT code, r²SCAN+D3 relaxation (7 atoms, 9×9×9 k-mesh, 4 steps): 4 s on 4 vCPUs (AMD EPYC)"}, {"method": "r²SCAN+D4", "program": "our DFT code", "values": {"volume": 9.69, "a": 4.078}, "vCPU_hours": 0.021, "longest_run": "Our DFT code, r²SCAN+D4 relaxation (7 atoms, 9×9×9 k-mesh, 5 steps): 6 s on 4 vCPUs (AMD EPYC)"}, {"method": "r²SCAN+rVV10", "program": "our DFT code", "values": {"volume": 9.74, "a": 4.085}, "vCPU_hours": 0.027, "longest_run": "Our DFT code, r²SCAN+rVV10 relaxation (7 atoms, 9×9×9 k-mesh, 5 steps): 8 s on 4 vCPUs (AMD EPYC)"}, {"method": "SCAN", "program": "VASP 6.6.1", "values": {"volume": 9.71, "a": 4.081}}], "hybrid functionals": [{"method": "B3LYP", "program": "our DFT code", "values": {"volume": 9.83, "a": 4.098}, "vCPU_hours": 0.2, "longest_run": "Our DFT code, B3LYP relaxation (7 atoms, 256 k-points, 4 steps): 38 s on 16 vCPUs (AMD EPYC)"}, {"method": "HSE06", "program": "our DFT code", "values": {"volume": 9.72, "a": 4.082}, "vCPU_hours": 0.21, "longest_run": "Our DFT code, HSE06 relaxation (7 atoms, 256 k-points, 4 steps): 39 s on 16 vCPUs (Intel Xeon)"}, {"method": "HSE06+D3", "program": "our DFT code", "values": {"volume": 9.47, "a": 4.047}, "vCPU_hours": 0.21, "longest_run": "Our DFT code, HSE06+D3 relaxation (7 atoms, 256 k-points, 5 steps): 41 s on 16 vCPUs (Intel Xeon)"}, {"method": "HSEsol", "program": "our DFT code", "values": {"volume": 9.6, "a": 4.066}, "vCPU_hours": 0.16, "longest_run": "Our DFT code, HSEsol relaxation (7 atoms, 256 k-points, 4 steps): 30 s on 16 vCPUs (Intel Xeon)"}, {"method": "PBE0", "program": "our DFT code", "values": {"volume": 9.7, "a": 4.08}, "vCPU_hours": 0.23, "longest_run": "Our DFT code, PBE0 relaxation (7 atoms, 256 k-points, 5 steps): 46 s on 16 vCPUs (AMD EPYC)"}, {"method": "r²SCAN0", "program": "our DFT code", "values": {"volume": 9.68, "a": 4.077}, "vCPU_hours": 0.23, "longest_run": "Our DFT code, r²SCAN0 relaxation (7 atoms, 256 k-points, 4 steps): 44 s on 16 vCPUs (AMD EPYC)"}, {"method": "r²SCANh", "program": "our DFT code", "values": {"volume": 9.74, "a": 4.085}, "vCPU_hours": 0.14, "longest_run": "Our DFT code, r²SCANh relaxation (7 atoms, 256 k-points, 4 steps): 24 s on 16 vCPUs (Intel Xeon)"}]}, "without_a_value": [{"methods": ["AM05 in VASP"], "why": "Our set-up doesn't run it."}, {"methods": ["optB88-vdW in VASP"], "why": "Our set-up doesn't run it."}, {"methods": ["OFR2 in VASP"], "why": "Our set-up doesn't run it."}, {"methods": ["AFQMC on the volume, on r²SCAN in our DFT code"], "why": "Our set-up doesn't run it: As it's set up here, AFQMC walks closed shells at one k-point, so it takes only an insulator without moments, and this crystal isn't one."}]}